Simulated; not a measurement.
{"formula": "NpMn2Si2", "space_group": "I4/mmm", "property": "altermagnetism and spin splitting", "method": {"name": "r²SCAN", "program": "dft", "known_error": "Its classing of a given order agreed with a second analysis for all 137 antiferromagnets in our tests, so it is as sure as the calculated order and structure."}, "notes": ["The values leave out spin–orbit coupling.", "The remaining notes are on the crystal's structure and ground state.", "A partly filled 5f shell has several states in r²SCAN, and a calculation can end in one that is up to 0.1 eV per atom above the lowest, with another gap and another ranking of the magnetic orders. In our tests, r²SCAN's volumes for metals with moments on uranium, plutonium or americium ran from 6% too small to 15% too large.", "The moments on neptunium are the spins alone, without the orbital moment, which opposes the spin and is usually as large or larger. The real moments on neptunium, and their order, may be quite different, and in many such metals they vanish.", "DFT can miss strong correlation in the 5f bands of neptunium, so the real states at the Fermi level may be quite different.", "r²SCAN can give a metal moments that are too large, or that the real one lacks, and can choose the wrong order.", "r²SCAN's large moments on Mn made several metals' volumes over 5% too large in our tests."], "caution": "The crystal's structure or ground state is in some doubt; see the notes after the results.", "values": {"is_altermagnet": false, "largest_spin_moment_within_a_sphere_μB": 3.67}, "structure": {"cell": {"a": 4.029, "c": 10.446}, "sites": [["Np", "2a", 0, 0, 0], ["Mn", "4d", 0, 0.5, 0.25], ["Si", "4e", 0, 0, 0.3867]], "relaxed_in": "r²SCAN", "starting_structure": "a calculated one from the Materials Project"}, "ground_state": {"method": "r²SCAN", "program": "dft", "energy_above_hull_meV_per_atom": 0, "magnetic_order": "antiferromagnetic"}, "notes_on_the_results": {"notes": ["In the calculated order, spins are opposed in half of the Mn–Mn pairs at 2.85 Å and in 3/4 of the Mn–Np pairs at 3.30 Å. The real crystal's pattern can be another.", "It isn't an altermagnet, since a translation takes one spin's atoms to the other's, which makes the two spins' bands the same at every k-point. None of the orders that were searched is one.", "The remaining notes are on the crystal's structure and ground state.", "In its magnetic order, a distortion strains the crystal by up to 1.5% and shifts atoms by up to 0.04 Å, which is averaged out in the structure that is given."]}}